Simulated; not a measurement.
{"formula": "Co4SnS8", "space_group": "F-43m", "property": "surface energy and band edges", "of": {"face": "(1 1 0)", "termination": "half a plane of S, with Co at 0.33 Å, half a plane of S at 0.49 Å and Co2SnS4 at 1.97 Å beneath it as cut"}, "method": {"name": "r²SCAN on a slab, with HSE06 for the band edges that are marked so", "program": "dft", "known_error": "In our tests on ten faces, ionisation energies were on average 0.4 eV off in HSE06 and 0.8 in r²SCAN, and up to 1.1 and 1.7 too low (MgO), and seven faces' affinities 0.3 and 0.4 eV off on average, and up to 0.9 and 1.2; the surface energy is untested."}, "notes": ["The slab has no spin, so any moment that Co would take up at the face is left out.", "The band edges are the crystal's own, and leave out the face's states in the gap.", "The cut isn't flat, but goes round some atoms.", "The cut breaks 11.9 Co–S (2.34 Å) bonds per nm², for the two new faces together.", "The slab is bare and stoichiometric. A learned potential (PET-OMat) chose its cut and starting positions, from which r²SCAN relaxed it, with its middle held. A reconstruction may have been missed.", "The values leave out spin–orbit coupling."], "caution": "Some of these results are doubtful; see the notes after them.", "structure": {"cell": {"a": 9.742}, "sites": [["Co", "16e", 0.3808, 0.3808, 0.3808], ["Sn", "4a", 0, 0, 0], ["S", "16e", 0.1429, 0.1429, 0.1429], ["S", "16e", 0.6075, 0.6075, 0.6075]], "relaxed_in": "r²SCAN", "starting_structure": "a calculated one from the Alexandria database", "slab": {"atoms": 65, "thickness_A": 17.2, "surface_cell": {"a": 6.89, "b": 9.74, "gamma": 90.0}}}, "values": {"surface_energy_J_per_m2": 0.63, "ionisation_energy_eV": 5.99, "electron_affinity_eV": 5.19, "ionisation_energy_hse06_eV": 6.43, "electron_affinity_hse06_eV": 4.99, "gap_at_face_eV": 0.34, "filled_surface_states_above_valence_top_eV": 0.24, "empty_surface_states_below_conduction_bottom_eV": 0.22, "tensile_surface_stress_averaged_over_directions_N_per_m": 0.4, "outer_atoms_move_out_from_slab_middle_A": {"S": -0.04}}, "ground_state": {"method": "r²SCAN", "program": "dft", "energy_above_hull_meV_per_atom": 48, "magnetic_order": "none"}, "notes_on_the_results": {"notes": ["The band edges in HSE06 rest on its gap for the crystal, of 1.44 eV. If this gap lies between the filled and the empty d levels of Co, HSE06 may overstate it, since in pyrite it sets such levels over 1 eV farther apart than GW does (Zhang and Jiang, 2021, Front. Chem. 9, 747972).", "The remaining notes are on the crystal's structure and ground state.", "At its size, the gap in r²SCAN is typically 20 to 40% too narrow, by our tests, and can be under half the real one."]}, "run_times": {"this_property": ["The learned potential PET-OMat, first guess at the structure, which DFT may not use (13 atoms): 8 s on 4 vCPUs (AMD EPYC).", "The learned potential PET-OMat, screening and relaxations of candidate slabs, 3 runs (at most 128 atoms): from 63 s (1 face) to 4.3 min (7 faces) on 16 vCPUs, summing to 7.0 min.", "r²SCAN relaxation in a fixed cell (39 atoms, 16 k-points, cell with vacuum, 5 steps): 66 s on 4 vCPUs (Intel Xeon 6975P-C).", "r²SCAN relaxation in a fixed cell, 6 runs (cell with vacuum): from 20 s (26 atoms, 16 k-points, 6 steps) to 96 s (65 atoms, 12 k-points, 4 steps) on 16 vCPUs (Intel Xeon), summing to 5.7 min.", "r²SCAN single point, 8 runs: from 22 s (13 atoms, 175 k-points) to 3.4 min (13 atoms, 768 k-points) on 4 vCPUs, summing to 8.7 min.", "r²SCAN single point, 6 runs (cell with vacuum): from 24 s (26 atoms, 64 k-points) to 54 s (65 atoms, 15 k-points) on 16 vCPUs (Intel Xeon), summing to 3.4 min.", "r²SCAN single point with band energies, 2 runs (65 atoms, cell with vacuum): 64 s (25 k-points, bands at 10 k-points) and 1.9 min (15 k-points, bands at 14 k-points) on 16 vCPUs (Intel Xeon).", "r²SCAN single point with band energies, 2 runs (13 atoms, bands at 1 k-point): 15 s (4×4×4 k-mesh) and 17 s (5×5×5 k-mesh) on 4 vCPUs (Intel Xeon).", "HSE06 single point with band energies (13 atoms, 4×4×4 k-mesh, bands at 1 k-point): 32 s on 16 vCPUs (AMD EPYC).", "HSE06 single point, 3 runs (cell with vacuum): from 84 s (26 atoms, 9 k-points) to 2.9 min (39 atoms, 6 k-points) on 16 vCPUs (Intel Xeon), summing to 6.5 min.", "Together these used 7.6 vCPU-hours.", "These runs were for 3 cuts of its faces together."]}}